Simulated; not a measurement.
{"formula": "ZrO2", "space_group": "P4_2/nmc", "property": "point defect", "of": {"defect": "interstitial Pt"}, "method": {"name": "HSE06 supercell at one k-point, with the atoms relaxed from where r²SCAN left them after a search in PBEsol, and corrected for its size, with r²SCAN's changes of energy in a larger supercell of 144 atoms", "program": "VASP 6.6.1, with our DFT code for the band gap and the permittivities, and pydefect 0.10.1 for the correction", "known_error": "Twelve levels of V to Ni in five semiconductors, none an oxide or halide, lay 0.2 eV too near the valence band on average and up to 0.75; those tests had no larger supercell, no relaxation in the hybrid and no 4d or 5d guest. This method failed a later check on impurities of many sorts, though it would have passed without the cases in Ge. It missed 11 of 52 measured levels, and we allowed at most a fifth. With each missed one put at a band edge, it was off by 17% of the gap on average, and a guess of mid-gap by 24%. That leaves out 54 more, which it hadn't settled or hadn't been run for. Of the 33 in hosts other than Ge it missed 2, and was off by 9%, against that guess's 24%."}, "notes": ["Charges from +5 to 0 were calculated, in a supercell of 60 atoms whose images lie 9.6 Å apart. There, at one mean-value k-point, away from Γ, VASP relaxed 15 defect structures with PBEsol, and then, with r²SCAN, the best at each charge that the defect held. A relaxation stops, often at its first step in the second functional, once it is predicted to gain under 4 meV more in the first or 8 meV in the second, and that gain is counted. One that runs out of steps may have up to 50 meV left. The size correction (after Kumagai and Oba) uses a static permittivity of 18 to 75 by axis.", "No charge more positive than +5 was calculated, though it may reach one, so a level may be missing. Each charge's spin was chosen at a k-point that splits degenerate levels, and in PBEsol unless another came close there, so a higher one may be the true one. Only its likeliest places were calculated, so a lower one may have been missed. Only the nearest neighbours are listed, so longer bonds may be left out.", "Spin–orbit coupling is left out, though it is strong in the 5d shell of Pt, so any level or spin that involves that shell is less sure.", "The remaining notes are on the crystal's structure and ground state.", "The gap in r²SCAN is typically 20 to 30% too narrow, by our tests."], "caution": "Some of these results are doubtful; see the notes after them.", "structure": {"origin_choice": 2, "cell": {"a": 3.601, "c": 5.228}, "sites": [["Zr", "2a", 0.75, 0.25, 0.75], ["O", "4d", 0.25, 0.25, 0.0532]], "relaxed_in": "r²SCAN", "starting_structure": "a calculated one from the Materials Project"}, "values": {"host_band_gap_eV": 5.72, "stable_charges": [5, 4, 2, 0], "further_charges_may_be_stable": true, "transition_levels": [{"charges": "+5/+4", "above_valence_band_eV": 1.12, "below_conduction_band_eV": 4.59}, {"charges": "+4/+2", "above_valence_band_eV": 2.52, "below_conduction_band_eV": 3.2}, {"charges": "+2/0", "above_valence_band_eV": 3.48, "below_conduction_band_eV": 2.24}]}, "ground_state": {"method": "r²SCAN", "program": "our DFT code", "energy_above_hull_meV_per_atom": 27, "magnetic_order": "none"}, "notes_on_the_results": {"notes": ["VASP then relaxed the perfect cell and six of the defect's structures in HSE06, on the same lattice. The perfect cell's atoms hardly moved. The valence-band top is the perfect cell's highest level, moved by r²SCAN's step from its k-point to the true top. The gap of 5.72 eV is HSE06's by our DFT code on r²SCAN's structure, plus the 0.01 eV by which relaxing widened it at the cell's k-point.", "With r²SCAN, VASP also relaxed the states that are stable or nearly so in a larger supercell, of 144 atoms whose images lie 12.7 Å apart, and corrected them likewise. That changed their energies by −0.64 eV at +5, −0.65 eV at +4, −0.45 eV at +3, −0.38 eV at +2, −0.09 eV at +1 and −0.15 eV at 0. HSE06 wasn't run in that cell, and its energies at those charges are given the same changes. A still larger cell might move a level by up to as much again, either way.", "As the Fermi level rises through the gap, the defect's charge goes from +5 to +4, then +2, then 0. (+5/+4) lies 1.12 eV above the valence-band top and 4.59 eV below the conduction-band bottom. (+4/+2) lies 2.52 eV above the valence-band top and 3.20 eV below the conduction-band bottom. It takes more than one electron at once (negative U), and there the charge +3 lies 0.36 eV higher. (+2/0) lies 3.48 eV above the valence-band top and 2.24 eV below the conduction-band bottom. It takes more than one electron at once (negative U), and there the charge +1 lies 0.42 eV higher. No negative state was found to be stable in the gap.", "Counting from the valence-band top, the study from r²SCAN's energies, in HSE06's gap of 5.71 eV on r²SCAN's structure, has (+5/+4) at 1.25 eV; (+4/+2) at 2.53 eV; (+2/0) at 3.40 eV.", "At a charge of +4, it has 6 O at 1.97 to 2.00 Å. At a charge of +5, with one unpaired electron and 86% of the atoms' spin on two O, it has 6 O at 1.95 to 1.99 Å, and one O atom has moved 0.7 Å off its site. At a charge of +2, it has 4 O at 1.96 to 2.03 Å. At a charge of 0, it has 2 O at 1.97 to 2.20 Å.", "The defect's own relaxation in HSE06 gained 0.04 eV at +5, 0.03 eV at +4, 0.03 eV at +3, 0.02 eV at +2, 0.02 eV at +1 and 0.01 eV at 0.", "The following capture's numbers are only for information, and aren't settled, since one of its two states isn't counted as stable. At a charge of +3 the defect can capture a hole from the valence-band top, which frees 2.88 eV. The atoms then move, by 3.1 amu^½ Å in mass-weighted distance, and give 1.74 eV to phonons, so the emission peaks at 1.14 eV. Of that relaxation, 0.34 eV is the correction for the cell's size, mostly for the ions' polarisation beyond it. The motion and its forces are only those within the cell. By the forces that set off that motion, the phonons' mean energy is 54 meV, and so the Huang–Rhys factor is 32. That makes the band 0.72 eV wide at half its height in the cold, and 0.82 eV at 300 K. The two states' parabolas cross 0.19 eV up, which is the classical barrier to capture without light. Any error in HSE06's gap passes into these energies. This capture is at the level (+4/+3), 2.88 eV above the valence-band top and 2.84 eV below the conduction-band bottom. That isn't among the levels above, since the state at a charge of +3 misses being stable by 0.36 eV where it comes nearest. In that state, with one unpaired electron and 52% of the atoms' spin on one Pt, it has 6 O at 1.97 to 2.32 Å.", "Where Pt has a partly filled d or f shell, its levels are less sure, since its starting structures and spins come from semilocal functionals, and a hybrid too can misplace such a shell. No run was made at a negative charge, since the search stops where PBEsol shows no level of the defect's own for more electrons, so such a state isn't ruled out. At a charge of +5 the correction for the cell's size is 2.8 eV. It takes the charge as a point, and hasn't been tested here at so high a charge, so what rests on that state is less sure than usual.", "HSE06 often makes so wide a gap too narrow, by a few tenths of an eV or, in the widest, by over 2 eV, so levels may lie further from one edge or both than is given, and one just inside the true gap may be missed.", "The functionals r²SCAN and HSE06 agree that this defect can turn positive (a donor level), and that it is stable at a charge of +5, +4, +2 and 0. A level counts here however deep it is, and needn't dope the crystal. Further charges may be stable in each. Of the levels that can be compared, (+5/+4) differs most: r²SCAN and HSE06 put it 22% and 20% of the way up their gaps, and differ by 2% of the gap. These results aren't independent: the hybrid starts from r²SCAN's structures and spins and tries no other charge, and r²SCAN takes HSE06's band edges. The defect wasn't calculated in DD-RSH-CAM.", "Across a series of dopants between the atoms in this crystal, r²SCAN, HSE06 and DD-RSH-CAM mostly agree on the trend of the levels that all three give as values. Among 11 dopants, 33 pairs of those levels have the same charges and lie at least 5% of the gap apart in some functional, and all three put 28 of these pairs in the same order. That leaves out any level that one of them doesn't settle, on which they may agree less. On whether a dopant can turn positive, negative, both or neither anywhere in the gap, they agree for 10 of the 11 whose stable charges all three give.", "The remaining notes are on the crystal's structure and ground state.", "The crystal lies 27 meV per atom above another structure of this formula, a measured one (COD 2300296) in space group P2_1/c."]}, "run_times": {"this_property": ["Our DFT code, r²SCAN single point (6 atoms, 150 k-points): 6 s on 4 vCPUs (Intel Xeon).", "Our DFT code, HSE06 single point with band energies (6 atoms, 72 k-points, bands at 4 k-points): 11 s on 16 vCPUs (AMD EPYC).", "Our DFT code, r²SCAN single point with band energies (6 atoms, 256 k-points, bands at 4 k-points): 9 s on 4 vCPUs (Intel Xeon).", "Our DFT code, r²SCAN DFPT Γ-point phonons, permittivity and Born charges with their ground state (6 atoms, 150 k-points, further k-points of its own for the field's response): 19 s on 4 vCPUs (AMD EPYC).", "pydefect, finite-size charge corrections, 30 runs: 2 to 3 s each on 4 vCPUs (AMD EPYC), summing to 75 s.", "Its runs, timed or not, include those on the perfect crystal, and the semilocal search for the defect's structures."]}}